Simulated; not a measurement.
{"formula": "EuC2", "space_group": "I4/mmm", "property": "surface energy and work function", "of": {"face": "(1 0 1)", "termination": "half a plane of C, with half a plane of C at 0.65 Å and Eu at 2.01 Å beneath it as cut"}, "method": {"name": "r²SCAN on a slab", "program": "dft", "known_error": "In our r²SCAN tests on four faces of Fe and Ni, work functions were 0.25 to 1.0 eV too low, and Fe's mean surface energy matched measurement; other magnets' are untested."}, "notes": ["Those differ slightly, which adds to the error of any difference between the runs, and can by itself fail a check.", "The slab was started in the crystal's magnetic order, and no other was tried at the face.", "The surface stress is rough: in our test on one face of a metal, it went from 0.8 to 1.9 N/m with the mesh and the thickness.", "The moments are sizes, for each element's outermost atoms, however deep those lie. Each is within a sphere whose radius is about 0.4 of its atom's shortest bond, so a change in that bond at the face changes the value by that alone.", "The cut isn't flat, but goes round some atoms.", "The cut breaks 33.5 Eu–C (2.64 to 2.84 Å) bonds per nm², for the two new faces together.", "The slab is bare and stoichiometric. A learned potential (PET-OMat) chose its cut and starting positions, from which r²SCAN relaxed it. A reconstruction may have been missed, and no other thickness was tried.", "The remaining notes are on the crystal's structure and ground state.", "r²SCAN puts Eu's filled 4f levels too high, which narrows the gap of a compound of divalent Eu or closes it, and its volume can be 5% too small. It also binds trivalent Eu too weakly, by about 0.6 eV for each Eu atom beyond its usual error, in our test against measurement.", "r²SCAN can choose the wrong magnetic order in a metal."], "values": {"surface_energy_J_per_m2": 1.38, "work_function_eV": 5.3, "tensile_surface_stress_averaged_over_directions_N_per_m": -0.7, "outer_atoms_move_out_from_slab_middle_A": {"C": -0.43}, "moment_within_spheres_of_topmost_atoms_μB": {"Eu": 6.54}, "their_moment_within_spheres_in_the_crystal_μB": {"Eu": 6.57}}, "structure": {"cell": {"a": 3.918, "c": 6.536}, "sites": [["Eu", "2a", 0, 0, 0], ["C", "4e", 0, 0, 0.4032]], "relaxed_in": "r²SCAN", "starting_structure": "a calculated one from the Materials Project", "slab": {"atoms": 48, "thickness_A": 13.4, "surface_cell": {"a": 3.92, "b": 15.24, "gamma": 90.0}}}, "ground_state": {"method": "r²SCAN", "program": "dft", "energy_above_hull_meV_per_atom": 37, "magnetic_order": "antiferromagnetic"}, "notes_on_the_results": {"notes": ["Another cut of this face gives 1.44 J/m²."]}, "run_times": {"this_property": ["The learned potential PET-OMat, first guess at the structure, which DFT may not use (12 atoms): 8 s on 4 vCPUs (Intel Xeon).", "The learned potential PET-OMat, screening and relaxations of candidate slabs, 4 runs: from 36 s (at most 96 atoms, 1 face) to 9.3 min (at most 96 atoms, 12 faces) on 16 vCPUs (AMD EPYC), summing to 17 min.", "r²SCAN relaxation in a fixed cell (48 atoms, 21 k-points, spin-polarised, cell with vacuum, 4 steps): 5 s on one H100 GPU.", "r²SCAN single point (48 atoms, 50 k-points, spin-polarised, cell with vacuum): 98 s on 16 vCPUs (Intel Xeon).", "r²SCAN single point, 2 runs (12 atoms, spin-polarised): 71 s (980 k-points) and 73 s (1,200 k-points) on 4 vCPUs.", "r²SCAN relaxation in a fixed cell (12 atoms, 100 k-points, spin-polarised, cell with vacuum, 4 steps): 3.7 min on 4 vCPUs (Intel Xeon 6975P-C).", "r²SCAN single point (12 atoms, 196 k-points, spin-polarised, cell with vacuum): 2.2 min on 4 vCPUs (Intel Xeon Platinum 8488C).", "r²SCAN single point (48 atoms, 56 k-points, spin-polarised, cell with vacuum): 63 min on 32 vCPUs (Intel Xeon).", "r²SCAN relaxation in a fixed cell, 2 runs (48 atoms, 30 k-points, spin-polarised, cell with vacuum): 6.1 min (5 steps) and 10 min (6 steps) on 16 vCPUs (Intel Xeon).", "r²SCAN single point, 2 runs (spin-polarised): 70 s (12 atoms, 1,120 k-points) and 5.3 min (48 atoms, 56 k-points, cell with vacuum) on 16 vCPUs (Intel Xeon).", "Together these used 45 vCPU-hours and 5 s of an H100.", "These runs were for 4 cuts of its faces together."]}}